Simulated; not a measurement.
{"title": "The resistivity that dilute Zn adds to Nb", "method": "Plane-wave PAW DFT in our DFT code, at 570 eV with a Fermi–Dirac smearing of 0.1 eV. In a small cell of 64 sites, r²SCAN relaxed each defect from one or more shaken starts with no symmetry, and the lowest end was searched for lower electronic and magnetic states in each functional but LAK, which is run without spin, and only where r²SCAN finds no moment. A moment that gains under 0.01 eV is dropped. That form, and up to two within 0.2 eV of it, were then relaxed with their symmetry held in a large cell of 216 sites at the crystal's own lattice, which chose between them. The resistivity is that of a lone defect in the infinite metal, to all orders in the large cell's self-consistent potential (on 4×4×4 k-points), and is averaged over its equivalent sites and orientations. One at.% is one defect for each 100 of the crystal's atoms. PBEsol, RPBE and LAK take the same structure, scaled to their own volume of the crystal. It's the cold, dilute limit, with no phonons, clusters or Kondo effect, and with no spin–orbit coupling unless that is named.", "our tests": "In our r²SCAN tests on about ten symmetric defects in six good metals, a denser mesh or a smearing of 0.04 eV changed the resistivity by at most 2%, and a cell of half the size by at most 4% (or 5% for one very weak scatterer). On 28 impurities' places, about twice as many fresh starts of the same kinds found nothing lower by more than about 0.01 eV, but other kinds of start often did. The functionals' spread is no bound on the error. Where H, B, C, N, O, F, P, S, Cl or Ar stands for a host atom, it was also searched from farther off that site. That found a lower form or pair at about one site in five, as their records say. Other guests had that search only in a few roomy hosts. About 600 of the searched sites also had a wider search in VASP, which led to a still lower form or pair at about 4% of them, so some of the rest probably have one too.", "lab check": "This method passed its lab check on elemental metals. The main method differed from the measured residual resistivities of 67 solutes and vacancies, in 12 elemental metals, by 30% on average, where our limit for passing is 35%. The 6 vacancies were off by a factor of 1.6 on average (5 too high), and the 12 solutes in cobalt by a factor of 1.6 on average (11 too low). The worst was a magnetic solute, too low by a factor of 4.9 in r²SCAN, but within a quarter in three other functionals. The main method differed from 6 less certain values, among them Ru's only two, by a factor of 2.3 on average. We found no measurement for Rh, Ir or a compound.", "host": {"formula": "Nb", "structure": "bcc", "space group": "Im-3m (229)", "a, b and c in r²SCAN, Å": [3.304, 3.304, 3.304]}, "defects": [{"defect": "Zn on the Nb site", "the added resistivity in the dilute limit, in µΩ·cm per at.%, as a mean over directions": {"r²SCAN": 4.3, "PBEsol": 4.17, "RPBE": 4.3, "LAK": 4.61}, "the methods' range, as % of their mean": 10, "that resistivity from the small cell, in r²SCAN": {"relaxed": 4.22, "with the host's atoms left on their sites": 4.05}, "the relaxed defect, in r²SCAN": {"nearest atoms' distances from it, Å (and those of their sites in the perfect crystal)": ["8 Nb at 2.87 (2.86)", "6 Nb at 3.28 (3.30)"], "largest move of a host atom, Å": 0.03, "swelling of the crystal at a fixed number of sites, Å³, from the stress": -3.9, "Bader charge, e": -0.71}, "search": {"starts": 1}}], "series": ["The resistivity of Zn in place of an atom in conductors for wiring", "The resistivity of foreign atoms on the Nb site of Nb"], "structures, in r²SCAN": {"crystal": {"primitive vectors, Å": [[-1.6522, 1.6522, 1.6522], [1.6522, -1.6522, 1.6522], [1.6522, 1.6522, -1.6522]], "atoms, Å": ["Nb 0 0 0"], "supercell, in primitive vectors": [[6, 0, 0], [0, 6, 0], [0, 0, 6]]}, "Zn on the Nb site": {"place in the crystal, Å": [0.0, 0.0, 0.0], "nearest atoms, from there": ["Zn 0 0 0", "Nb 1.656 1.656 -1.656", "Nb -1.656 -1.656 1.656", "Nb 1.656 -1.656 1.656", "Nb -1.656 1.656 -1.656", "Nb -1.656 1.656 1.656", "Nb 1.656 1.656 1.656", "Nb 1.656 -1.656 -1.656", "Nb -1.656 -1.656 -1.656", "Nb 3.278 0 0", "Nb -3.278 0 0", "Nb 0 3.278 0", "Nb 0 0 3.278", "Nb 0 -3.278 0", "Nb 0 0 -3.278", "Nb 0 -3.3 3.3", "Nb 0 3.3 -3.3", "Nb -3.3 0 3.3", "Nb 3.3 3.3 0", "Nb 3.3 0 3.3", "Nb -3.3 3.3 0", "Nb 0 3.3 3.3", "Nb 0 -3.3 -3.3", "Nb 3.3 0 -3.3", "Nb 3.3 -3.3 0", "Nb -3.3 0 -3.3", "Nb -3.3 -3.3 0"]}}, "run_times": ["r²SCAN relaxation of the perfect crystal in our DFT code (1 atoms): 4 s on 8 vCPUs (AMD EPYC).", "r²SCAN relaxations from several starts, without symmetry, in our DFT code (64 atoms): 818 s on 16 vCPUs (Intel Xeon 6975P-C).", "r²SCAN search for lower electronic states in our DFT code (64 atoms): 378 s on 16 vCPUs (AMD EPYC).", "PBEsol stresses of the perfect crystal, for its volume, in our DFT code (1 atoms): 7 s on 8 vCPUs (AMD EPYC).", "PBEsol search for lower electronic states in our DFT code (64 atoms): 220 s on 16 vCPUs (AMD EPYC).", "RPBE stresses of the perfect crystal, for its volume, in our DFT code (1 atoms): 7 s on 8 vCPUs (AMD EPYC).", "RPBE search for lower electronic states in our DFT code (64 atoms): 151 s on 16 vCPUs (AMD EPYC).", "r²SCAN relaxation in our DFT code (216 atoms): 205 s on 16 vCPUs (AMD EPYC).", "r²SCAN residual resistivity in our DFT code, 3 runs (64 to 216 atoms): 43 to 348 s each on 16 vCPUs (AMD EPYC, AMD EPYC 9R45, Intel Xeon 6975P-C).", "PBEsol residual resistivity in our DFT code (216 atoms): 760 s on 16 vCPUs (Intel Xeon Platinum 8488C).", "RPBE residual resistivity in our DFT code (216 atoms): 809 s on 16 vCPUs (AMD EPYC 9755).", "LAK stresses of the perfect crystal, for its volume, in our DFT code (1 atoms): 10 s on 8 vCPUs (AMD EPYC).", "LAK residual resistivity in our DFT code (216 atoms): 1,103 s on 16 vCPUs (Intel Xeon Platinum 8488C).", "r²SCAN single point on the perfect supercell in our DFT code, 2 runs (64 to 216 atoms): 40 to 60 s each on 16 vCPUs (AMD EPYC, Intel Xeon).", "PBEsol single point on the perfect supercell in our DFT code (216 atoms): 57 s on 16 vCPUs (AMD EPYC).", "RPBE single point on the perfect supercell in our DFT code (216 atoms): 57 s on 16 vCPUs (AMD EPYC).", "r²SCAN stresses of the perfect crystal, for its volume, in our DFT code (1 atoms): 8 s on 8 vCPUs (AMD EPYC)."]}